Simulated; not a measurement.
{"formula": "Ca6Si2NF", "space_group": "Fm-3m", "property": "spin–orbit splittings at the band edges", "method": {"name": "r²SCAN with spin–orbit coupling", "program": "dft", "known_error": "In our tests on 11 semiconductors with no atom heavier than tellurium, r²SCAN's split-off energies were typically 5% under the measured ones (in Carrier and Wei, arXiv:cond-mat/0403409), while its gaps are usually too narrow, and its spin splittings have had only one test against measurement (Sakano et al., arXiv:1205.3005)."}, "notes": ["The bands, and so the gap, were made self-consistent with spin–orbit coupling, with no atom moved.", "The crystal has an inversion, which with time reversal keeps every level twofold, so no band's spins are split."], "caution": "The crystal's structure or ground state is in some doubt; see the notes after the results.", "structure": {"cell": {"a": 9.524}, "sites": [["Ca", "24e", 0.2426, 0, 0], ["Si", "8c", 0.25, 0.25, 0.25], ["N", "4a", 0, 0, 0], ["F", "4b", 0.5, 0.5, 0.5]], "relaxed_in": "r²SCAN", "starting_structure": "a calculated one from the Alexandria database"}, "values": {"r²SCAN_gap_without_the_coupling_eV": 0.39, "r²SCAN_gap_with_the_coupling_eV": 0.38, "valence_top_at": "Γ", "conduction_bottom_at": "Γ", "valence_split_off_energy_eV": 0.025, "valence_spin_splitting_meV": 0, "valence_spin_splitting_coefficient_α_eV_Å": 0, "conduction_spin_splitting_meV": 0, "conduction_spin_splitting_coefficient_α_eV_Å": 0}, "ground_state": {"method": "r²SCAN", "program": "dft", "energy_above_hull_meV_per_atom": 0, "magnetic_order": "none"}, "notes_on_the_results": {"notes": ["Without the coupling, the valence edge at Γ is a threefold level. With it, the edge there is fourfold, counting spins, and a twofold level lies 25 meV lower, which is the split-off energy.", "Without the coupling, the conduction edge isn't a threefold level that lies clear of the other bands, so it gets no split-off energy.", "The remaining notes are on the crystal's structure and ground state.", "In r²SCAN, a gap as narrow as this crystal's is often half the real one, or less."]}, "run_times": {"this_property": ["r²SCAN+SOC single point with band energies (10 atoms, 4×4×4 k-mesh, with a search for the band edges over many further k-points): 12 s on 16 vCPUs (AMD EPYC)."]}}